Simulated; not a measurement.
{"material": "amorphous As₂₉Ge₂₈Se₄₃", "family": "infrared chalcogenide glasses", "design": {"base": "Se", "second": "Ge", "second_percent": 28, "third": "As", "third_percent": 29, "fourth": null, "fourth_percent": 0}, "nominal_atomic_percent": {"As": 29.0, "Ge": 28.0, "Se": 43.0}, "method": "One cell of this glass, which learned potentials quenched from the melt and DFT then relaxed. One cell's values scatter about the glass's. The melts were cooled under a load, which was chosen to bring six trial glasses near their measured densities. So fast a quench leaves more disorder than a real glass has, and the composition may really crystallise or unmix. VASP then calculated the cells in r²SCAN+rVV10 at one k-point, without spin. A cell counts as relaxed if no force is over 0.15 eV/Å. A learned potential proposes how the ions follow a strain or a field, and directions in which it slides are pinned. That can leave one cell's modulus a fifth too high. The moduli are Voigt's averages, an upper bound. Neighbours are counted within 0.4 Å of the sum of their covalent radii but not across four-membered rings, and their means are over the atoms. The mean bond length averages each kind of bond's median. The formation energy is from the elements' crystals and molecules, whose runs had their own cutoff and k-meshes, with no correction. The electrons' responses are plain r²SCAN's. The spectrum is of independent electrons on a finer mesh, with the empty bands raised by HSE06's shift. Tauc's line is fitted where α is 100,000 to 400,000 per cm. The index is at 1550 nm, from that spectrum alone. The index leaves out the defects' absorption, below the Tauc gap or under 0.25 eV in r²SCAN. A nearly gapless cell's index can be a fifth from the others'.", "check_against_measurements": {"summary": "Against measurements on chalcogenide films and glasses, this method's mean error, and its root-mean-square error in a change, were: density 3% low and 4% (32 cases, and 1 with no value); Young's modulus 14% low and 20% (32 cases); index 7% high and 11% (18 cases); dielectric constant κ 4% high and 24% (8 cases, and 2 with no value); Tauc gap 22% low and 29% (27 cases). Over amorphous materials of all sorts, they were 1% high and 2% for 50 bond lengths, and 1% high and 13% for 53 coordination numbers. Between like materials the Tauc gap did no better than predicting no change. There were too few cases to judge dielectric constant κ. No formation energy or thermal conductivity was compared.", "properties": {"density": {"bar": "met", "least_change_taken_as_resolved": "10%"}, "Young's modulus": {"bar": "missed, with an error in a change of 20%, against a bar of 13% and 44% for predicting no change", "least_change_taken_as_resolved": "22%"}, "refractive index": {"bar": "missed, with an error in a change of 11%, against a bar of 3.5% and 22% for predicting no change", "least_change_taken_as_resolved": "13%"}, "mean bond length": {"bar": "missed, with an error in a change of 2.7% among films, against a bar of 2% and 22% for predicting no change", "least_change_taken_as_resolved": "4%"}, "mean coordination number": {"bar": "missed, with an error in a change of 13% (15% among films), against a bar of 10% and 69% for predicting no change", "least_change_taken_as_resolved": "17%"}}, "failed": {"Tauc gap, between like materials": "an error in a change of 29%, against a bar of 9% and 24% for predicting no change"}}, "atoms_in_the_cell": {"As": 28, "Ge": 27, "Se": 42}, "density_g_per_cm3": 4.451, "youngs_modulus_gpa": 22.532, "mean_coordination": 2.845, "mean_bond_length_angstrom": 2.429, "formation_energy_ev_per_atom": -0.078, "bulk_modulus_gpa": 17.231, "shear_modulus_gpa": 8.787, "failures": [], "structure_from_the_learned_potential": {"cubic_cell_side_angstrom": 14.014, "positions_angstrom": {"As": [[4.759, 4.55, 10.757], [0.924, 6.634, 3.705], [3.638, 10.848, 6.137], [2.456, 10.534, 0.253], [11.552, 2.515, 9.968], [8.951, 8.188, 10.263], [3.821, 3.896, 5.221], [2.743, 5.493, 11.97], [0.824, 1.34, 8.634], [13.478, 4.14, 10.093], [11.627, 3.205, 7.556], [0.864, 13.605, 3.539], [11.715, 1.281, 6.053], [12.88, 0.46, 9.819], [1.196, 1.557, 4.954], [0.6, 11.398, 8.721], [4.168, 1.222, 2.832], [3.029, 13.98, 4.661], [0.057, 3.572, 7.794], [1.22, 8.513, 13.473], [6.894, 4.296, 3.55], [5.534, 6.262, 9.174], [6.555, 7.825, 10.86], [1.021, 9.08, 3.91], [8.72, 13.66, 5.065], [10.153, 13.75, 7.083], [13.936, 12.004, 6.431], [7.022, 10.822, 5.486]], "Ge": [[13.68, 0.66, 12.161], [7.246, 12.922, 1.215], [5.966, 13.199, 7.695], [9.672, 0.883, 3.164], [13.925, 0.399, 6.627], [11.513, 11.701, 6.838], [5.592, 2.364, 4.443], [8.875, 9.442, 6.29], [8.979, 10.031, 8.703], [1.902, 9.068, 6.212], [4.486, 8.32, 1.539], [11.975, 6.228, 1.567], [7.455, 1.587, 5.852], [9.346, 6.626, 8.397], [8.387, 12.038, 11.557], [9.166, 0.973, 12.996], [13.919, 12.301, 12.993], [12.824, 1.425, 1.555], [6.976, 10.409, 3.047], [8.616, 4.633, 11.357], [13.039, 9.487, 13.953], [3.46, 7.517, 8.967], [1.731, 3.475, 10.975], [10.391, 3.263, 3.265], [1.331, 6.873, 1.278], [3.086, 11.408, 8.469], [12.358, 6.501, 10.674]], "Se": [[11.116, 8.252, 0.599], [8.87, 11.355, 1.918], [7.594, 2.658, 12.061], [11.367, 13.616, 2.143], [0.354, 9.125, 8.04], [12.553, 6.633, 3.857], [12.231, 2.165, 13.363], [12.449, 10.713, 12.01], [6.97, 1.431, 8.142], [8.437, 4.492, 8.975], [1.626, 6.725, 10.264], [4.045, 13.441, 9.198], [10.867, 10.109, 5.19], [1.06, 0.694, 1.4], [5.443, 9.281, 6.341], [4.537, 9.512, 13.518], [9.943, 13.697, 10.992], [3.343, 3.3, 9.214], [6.867, 13.46, 12.92], [6.707, 8.147, 2.327], [13.62, 11.456, 1.232], [3.633, 6.14, 1.368], [7.106, 6.167, 12.482], [5.338, 12.027, 2.29], [8.761, 10.054, 12.556], [2.138, 11.885, 12.294], [3.88, 9.683, 9.888], [13.812, 5.281, 0.337], [3.27, 9.646, 3.189], [5.471, 5.639, 4.925], [11.708, 6.542, 8.288], [1.909, 1.486, 12.283], [3.096, 3.378, 2.935], [12.776, 3.146, 3.23], [11.201, 10.767, 9.006], [8.716, 3.757, 5.189], [9.922, 4.923, 1.61], [8.584, 7.108, 6.135], [10.748, 5.246, 12.117], [2.891, 6.98, 6.698], [7.662, 1.157, 1.928], [7.216, 11.531, 9.425]]}}, "structure_relaxed_by_dft": {"cubic_cell_side_angstrom": 14.013, "positions_angstrom": {"As": [[4.828, 4.526, 10.777], [0.803, 6.571, 3.724], [3.58, 10.822, 6.112], [2.375, 10.527, 0.157], [11.563, 2.62, 9.842], [8.992, 8.22, 10.282], [3.843, 3.796, 5.257], [2.847, 5.501, 12.021], [0.834, 1.354, 8.574], [13.536, 4.203, 10.032], [11.738, 3.311, 7.432], [0.902, 13.511, 3.509], [11.736, 1.311, 5.969], [12.813, 0.518, 9.7], [1.224, 1.537, 4.84], [0.631, 11.461, 8.752], [4.207, 1.153, 2.831], [3.045, 13.935, 4.68], [0.193, 3.617, 7.734], [1.144, 8.454, 13.462], [6.91, 4.33, 3.551], [5.613, 6.224, 9.167], [6.599, 7.83, 10.856], [0.878, 9.019, 3.992], [8.735, 13.645, 5.181], [10.21, 13.819, 7.143], [13.963, 12.005, 6.434], [6.914, 10.865, 5.538]], "Ge": [[13.599, 0.618, 12.046], [7.227, 12.945, 1.261], [6.025, 13.278, 7.723], [9.702, 0.84, 3.243], [13.948, 0.413, 6.562], [11.527, 11.743, 6.841], [5.658, 2.347, 4.399], [8.801, 9.532, 6.337], [8.961, 10.105, 8.747], [1.853, 9.047, 6.273], [4.382, 8.364, 1.65], [11.925, 6.171, 1.508], [7.491, 1.619, 5.878], [9.355, 6.67, 8.399], [8.471, 12.005, 11.704], [9.272, 0.968, 13.156], [13.839, 12.245, 12.823], [12.837, 1.37, 1.519], [6.922, 10.446, 3.118], [8.68, 4.616, 11.34], [12.973, 9.425, 13.944], [3.533, 7.5, 9.014], [1.759, 3.508, 10.99], [10.392, 3.216, 3.23], [1.275, 6.871, 1.306], [3.122, 11.395, 8.445], [12.389, 6.569, 10.605]], "Se": [[11.037, 8.193, 0.578], [8.848, 11.422, 2.05], [7.722, 2.605, 12.04], [11.365, 13.581, 2.143], [0.333, 9.168, 8.134], [12.414, 6.589, 3.822], [12.208, 2.134, 13.331], [12.438, 10.528, 11.917], [6.876, 1.575, 8.15], [8.489, 4.496, 8.951], [1.682, 6.751, 10.323], [4.057, 13.465, 9.156], [10.781, 10.19, 5.186], [1.069, 0.6, 1.342], [5.355, 9.196, 6.244], [4.499, 9.442, 13.566], [10.154, 13.565, 11.256], [3.349, 3.358, 9.18], [6.924, 13.486, 12.962], [6.596, 8.17, 2.468], [13.57, 11.48, 1.092], [3.569, 6.155, 1.579], [7.17, 6.15, 12.465], [5.297, 12.044, 2.303], [8.694, 10.017, 12.714], [2.076, 11.846, 12.138], [4.001, 9.695, 9.844], [13.802, 5.268, 0.299], [2.992, 9.782, 3.046], [5.476, 5.559, 5.053], [11.725, 6.573, 8.214], [1.849, 1.44, 12.189], [3.165, 3.325, 2.907], [12.786, 3.154, 3.154], [11.222, 10.771, 8.985], [8.778, 3.828, 5.15], [9.926, 4.78, 1.48], [8.511, 7.182, 6.176], [10.83, 5.247, 12.063], [2.86, 6.963, 6.763], [7.65, 1.171, 2.014], [7.269, 11.641, 9.526]]}}, "run_times": ["melt and quench on a learned NEP in LAMMPS, and an anneal on PET-MAD-S 1.6, 6 runs (97 to 103 atoms): 1,225 to 1,301 s each on 4 vCPUs (AMD EPYC).", "r²SCAN+rVV10 relaxation in VASP, 6 runs (97 to 103 atoms): 546 to 1,501 s each on 16 vCPUs (AMD EPYC, Intel Xeon).", "r²SCAN response to a field in VASP, 4 runs (97 to 103 atoms): 1,137 to 3,292 s each on 16 vCPUs (AMD EPYC, Intel Xeon).", "r²SCAN+rVV10 force constants in VASP, 4 runs (97 to 103 atoms): 464 to 657 s each on 16 vCPUs (AMD EPYC).", "r²SCAN+rVV10 elastic constants in VASP, 6 runs (97 to 103 atoms): 618 to 1,069 s each on 16 vCPUs (AMD EPYC, Intel Xeon).", "HSE06 levels in VASP, 4 runs (97 to 103 atoms): 196 to 247 s each on 16 vCPUs (AMD EPYC).", "r²SCAN optical spectrum in VASP, 4 runs (97 to 103 atoms): 357 to 620 s each on 16 vCPUs (AMD EPYC, Intel Xeon)."]}